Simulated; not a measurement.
{"fragment": "CH3C(CH)N", "formula": "C3H4N", "face": "NiSi(010)", "about": "Part of a network of reactions for the thermal atomic layer deposition of NiSi on itself. The slab was cut from the crystal at rev-vdW-DF2's lattice (a = 5.156, b = 3.364, c = 5.600 Å), and is 6.7 Å thick, with its lowest 40% of atoms held and Ni and Si outermost. In rev-vdW-DF2 its surface energy is 16% above that of the lowest face that was tried, (111), at chemical potentials midway between those of the film's equilibria with its two neighbouring solids. In rev-vdW-DF2's tests of this slab with Cl, CO and an adatom, a finer k-mesh than the energies' moved an energy of adsorption by up to 0.01 eV (0.9%), a wider cell (where the site was the same) by 0.05 eV (3.9%), and more held layers by 0.03 eV (2.3%), where the percentages are of those energies' mean size. Large adsorbates in the wide cell also shift the top atoms sideways, by up to 0.5 Å, which those tests don't cover. ", "method": "Plane-wave PAW DFT. rev-vdW-DF2 made the structures and vibrations, from starts that learned potentials proposed, and r²SCAN+rVV10, optB88-vdW and RPBE are single points on those structures. optB88-vdW is close kin to rev-vdW-DF2, so their agreement shows little, and RPBE has no dispersion, so it binds large fragments too weakly. A star marks what is adsorbed. Each fragment is alone in its cell on a clean face, where a film that grows is crowded and rough. Energies are electronic, with no zero-point energy unless they say so. The slab is Ni40Si40, with its lowest 32 atoms held, in a cell of 1.16 nm² by 25 Å, with a dipole correction. Its k-mesh is 2×2 shifted for structures and 3×3 shifted for energies, which are extrapolated from a Gaussian smearing of 0.2 eV. Each energy had a search for lower electronic states. rev-vdW-DF2's also tested for a magnet, and the other methods have spin only where it found one. Free molecules and solids were relaxed in rev-vdW-DF2 too, in cells and meshes of their own, and each method has one cutoff for them and the slab. Atoms count as bonded within 1.22 times the sum of their covalent radii plus 0.1 Å, and hollows of different stacking aren't told apart. Wavenumbers are with the slab held still, so by the reduced mass the stretch of a bond to one of its atoms is too low, by up to about half where that atom is much the lighter.", "search": "The learned potential PET-MAD relaxed 112 starts, which were made by docking it at random sites. It then tried 64 changes to the lowest. Another learned potential relaxed 144 more starts. DFT relaxed 5 of the proposed structures.", "known_errors": ["Against 9 binding energies of H, O and small molecules on Ru, Rh and Ir, derived from measurements, the mean absolute error was 0.33 eV (29% of the mean size) in rev-vdW-DF2, 0.49 (43%) in r²SCAN+rVV10, 0.33 (29%) in optB88-vdW and 0.29 (25%) in RPBE. In rev-vdW-DF2, all of them were too strong. RPBE's error is mostly that of NH₃ and two alkanes, which it binds too weakly or not at all. In rev-vdW-DF2, 7 differences between them of over 0.2 eV (0.61 on average) were 25% off, and 100% had the right sign. So rev-vdW-DF2 missed our pass mark (0.2 eV and 25%, with differences under 50% off and 85% right in sign). Trends between faces are barely tested. No measured case had a halogen, a precursor or a large ligand, or was on Mo or a compound.", "A random 75 early fragments were searched again, about three times as hard and from another seed. In rev-vdW-DF2 that found a state over 0.1 eV lower (3% of a mean formation energy) in 6 of them, by at most 0.8 eV. The larger ones among them had had about 50 to 65 starts on PET-MAD, where later ones have 112."], "first_starts_that_became_something_else_on_PET-MAD": {"cyclo[C(CH3)CHN]*": 6}, "formation_energy_eV": {"reaction": "3 CH4(g) + NH3(g) → CH3C(CH)N* + 5.5 H2(g)", "rev-vdW-DF2": 2.46, "r²SCAN+rVV10": 2.69, "optB88-vdW": 2.39, "RPBE": 3.78, "range": "1.39 eV, 49% of their mean size (0.30 eV without RPBE)", "signs": "agree"}, "in_rev-vdW-DF2": {"bonded": "C to 1 Ni and 1 Si; N to 2 Si", "bonds_to_the_slab_Å": {"C1–Si(s)": [1.89], "C1–Ni(s)": [2.17], "N8–Si(s)": [1.79, 1.89]}, "own_bonds_Å": {"C1–H2": 1.1, "C1–C3": 1.41, "C3–C4": 1.51, "C4–H5": 1.1, "C4–H6": 1.1, "C4–H7": 1.1, "C3–N8": 1.39}, "bader_charge_e": -2.03, "bader_charges_e": {"C1": -0.8, "H2": 0.04, "C3": 0.37, "C4": 0.03, "H5": 0.02, "H6": 0.02, "H7": 0.03, "N8": -1.73}, "work_function_eV": {"clean": 5.01, "with_it": 4.56}, "d_band_centre_of_the_bonded_atoms_when_clean_eV": -1.77, "largest_move_of_a_slab_atom_Å": 0.32, "wavenumbers_cm-1": "108 165 188 257 308 340 382 538 650 669 812 887 983 1009 1112 1271 1339 1347 1419 1430 2930 2984 3014 3042", "poses_and_their_eV_above_it_on_the_structures_mesh": [["C to 1 Ni and 1 Si; N to 2 Si", 0.0], ["C to 1 Ni and 1 Si; C to 1 Ni; N to 1 Ni and 2 Si", 0.12], ["C to 2 Ni; N to 2 Si", 0.25], ["C to 1 Ni and 1 Si; N to 1 Si", 0.31], ["C to 1 Ni and 1 Si; C to 1 Ni; N to 1 Ni and 1 Si", 0.41]], "structure_Å": "C1 0.00 0.00 1.63; H2 0.53 -0.52 2.44; C3 -0.12 1.39 1.84; C4 0.57 2.04 3.01; H5 1.40 1.42 3.39; H6 0.96 3.03 2.73; H7 -0.17 2.19 3.81; N8 -0.97 2.22 1.12; Si(s) -0.23 -1.03 0.06; Ni(s) 1.43 0.54 0.08; Si(s) -0.20 3.60 0.09; Si(s) -2.16 1.54 -0.04"}, "run_times": ["a search for a fragment's poses with the learned potential PET-MAD (88 atoms): 565 s on 16 vCPUs (Intel Xeon).", "relaxations with a learned potential, and not DFT (88 atoms): 23 s on one shared H100.", "rev-vdW-DF2 relaxation of a slab, 6 runs (80 to 88 atoms): 40 to 200 s each on 16 vCPUs (AMD EPYC, Intel Xeon).", "rev-vdW-DF2 single point on a slab, with a search for lower electronic states, 3 runs (80 to 88 atoms): 38 to 545 s each on 16 vCPUs (AMD EPYC, Intel Xeon).", "r²SCAN+rVV10 single point on a slab, with a search for lower electronic states, 2 runs (80 to 88 atoms): 336 to 477 s each on 16 vCPUs (Intel Xeon).", "optB88-vdW single point on a slab, with a search for lower electronic states, 2 runs (80 to 88 atoms): 35 to 42 s each on 16 vCPUs (AMD EPYC).", "RPBE single point on a slab, with a search for lower electronic states, 2 runs (80 to 88 atoms): 28 to 53 s each on 16 vCPUs (AMD EPYC, Intel Xeon).", "rev-vdW-DF2 force constants of an adsorbate by finite differences in the DFT code, 2 runs (88 atoms): 582 to 764 s each on 16 vCPUs (Intel Xeon)."]}